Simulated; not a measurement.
{"formula": "Pb2Rh2O7", "space_group": "Fd-3m", "property": "refractive index and optical absorption", "method": {"name": "r²SCAN by independent particles, moved to HSE06's gap, without excitons, local fields, phonons or spin–orbit coupling", "program": "dft", "known_error": "In our tests on 54 crystals with direct gaps over 1.2 eV, it missed the refractive index measured below the gap by 3% on average, while Abbe numbers were about a quarter too high, and absorption near the edge was often only half the measured."}, "notes": ["If p, d or f levels of Pb form a band edge, spin–orbit coupling mixes them, which can brighten a weak or forbidden transition, though not one that parity forbids.", "The onsets share the error of HSE06's gap. In our tests on 13 compounds of Ru, Rh or Os without moments, to which it gave under 2.3 eV, HSE06's gap was always wider than the measured one, by 0.35 eV on average."], "caution": "Some of these results are doubtful; see the notes after them.", "structure": {"origin_choice": 2, "cell": {"a": 10.164}, "sites": [["Pb", "16c", 0, 0, 0], ["Rh", "16d", 0.5, 0.5, 0.5], ["O", "8a", 0.125, 0.125, 0.125], ["O", "48f", 0.4169, 0.125, 0.125]], "relaxed_in": "r²SCAN", "starting_structure": "a calculated one from the Alexandria database"}, "values": {"refractive_index_at_long_wavelengths": 3.93, "electronic_permittivity": 15.5, "refractive_index_at_589_nm": 4.42, "abbe_number": null, "onset_of_direct_absorption_at_1_per_μm_eV": 1.42, "onset_above_band_gap_eV": 0.28, "onset_of_direct_absorption_at_10_per_μm_eV": 1.53, "direct_absorption_at_589_nm_per_μm": 110, "efficiency_of_an_ideal_solar_cell_0.5_μm_thick_by_direct_absorption_percent": 25.0}, "ground_state": {"method": "r²SCAN", "program": "dft", "energy_above_hull_meV_per_atom": 0, "magnetic_order": "none"}, "notes_on_the_results": {"notes": ["Every transition is moved up by 0.51 eV, which makes the least direct gap 1.27 eV, as in HSE06. The band gap in HSE06 is 1.14 eV, and without phonons nothing is absorbed between the two.", "The transition across r²SCAN's least direct gap, at Γ, is forbidden or nearly so: its Kane energy 2|p|²/m is under 0.01 eV. The first transition at that point whose mean Kane energy is 1 eV or more lies 1.64 eV higher.", "Up to 8 eV, the mean ε₂, smoothed by 0.1 eV, has peaks of 42 at 2.0 eV, 4.3 at 3.3 eV, 8.6 at 4.1 eV and 7.6 at 5.9 eV.", "Light of 589 nm lies above the direct gap, so the index there is the real part of a complex one, which we haven't tested and which can change fast with the wavelength. The index doesn't rise from 656 nm to 486, where it is 6.11 and 1.94, so it has no Abbe number.", "Sunlight (AM1.5G) offers 42.7 mA/cm² above the band gap of 1.14 eV, of which a film 500 nm thick on a mirror, with no reflection at its front, absorbs 32.2 by direct transitions. With only the radiative loss of a perfect absorber with that gap, a film's efficiency would be 25.0%.", "The remaining notes are on the crystal's structure and ground state.", "In our tests on compounds of Rh, Ir, Pd, Pt or Au with oxygen or a halogen, so narrow a gap in r²SCAN was typically 45 to 65% narrower than HSE06's, which may itself be too wide."]}, "run_times": {"this_property": ["HSE06 single point (22 atoms, 4×4×4 k-mesh): 45 s on 16 vCPUs (Intel Xeon).", "r²SCAN single point with independent-particle optics (22 atoms, 5×5×5 k-mesh, 184 bands, k·p interpolation between the k-points): 59 s on 4 vCPUs (Intel Xeon).", "r²SCAN single point with independent-particle optics (22 atoms, 5×5×5 k-mesh, 1 k-point for the optics, 48 empty bands): 21 s on 4 vCPUs (Intel Xeon).", "Together these used 17 vCPU-minutes."]}}